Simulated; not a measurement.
{"formula": "Y1.875Sb0.125O3", "space_group": "Ia-3", "property": "random alloy", "of": {"alloy": "(Y1-xSbx)2O3", "x": 0.062}, "method": {"name": "r²SCAN on a special quasirandom cell of 120 atoms, at 0 K and without the entropy of mixing; the gap is HSE06's without spin–orbit coupling, self-consistent on one k-point, plus what a dense mesh adds in the end members, and with degenerate band edges averaged", "program": "The DFT code, and icet 4.0 for the arrangement", "known_error": "In our tests on 31 oxides and halides of Zn, Cd, Ga, In, Ge, Sn or Sb, HSE06's gap was nearly always narrower than the measured one, by 0.55 eV on average."}, "notes": ["In our tests two codes' mixing energies differed by up to 1.3 meV per atom, which here would be 0.06 eV in the interaction parameter.", "The cell holds only 3 Sb atoms, so it is a rough stand-in for a random alloy.", "The distances are means over each shared site's 6 nearest atoms.", "Sb could take 2 kinds of site, and which it prefers wasn't sought.", "The formation energy is relative to hcp Y (ferromagnetic in r²SCAN, unlike the real metal; the moments lower that metal by about 40 meV per Y atom), rhombohedral Sb and O₂ molecules.", "Coordinates of k are in the reciprocal axes of the conventional cell."], "values": {"band_gap_eV": 4.0, "band_gap_with_spin_orbit_eV": 3.99, "gap_type": null, "bowing_at_this_x_eV": null, "end_members_gaps_in_this_structure_eV": {"Y2O3": 5.65}, "mixing_energy_meV_per_atom": 6.2, "interaction_parameter_eV_per_shared_site": 0.266, "formation_energy_eV_per_atom": -3.694, "density_g_per_cm3": 5.09, "volume_Å3_per_atom": 15.0, "volume_above_vegards_law_percent": -0.6, "mean_nearest_neighbour_distances_Å": {"Y–O": 2.29, "Sb–O": 2.36}}, "structure": {"cell": {"a": 10.627}, "sites": [[{"Y": 0.938, "Sb": 0.062}, "8a", 0, 0, 0], [{"Y": 0.938, "Sb": 0.062}, "24d", 0.2814, 0, 0.25], ["O", "48e", 0.0979, 0.1413, 0.6301]], "relaxed_in": "r²SCAN", "starting_structure": "one between the relaxed Y2O3 and Sb2O3, both begun in the structure of Y2O3, which is a measured one from the Crystallography Open Database"}, "ground_state": {"method": "r²SCAN", "program": "dft", "energy_above_hull_meV_per_atom": 36}, "notes_on_the_results": {"notes": ["The valence top has only 32% of its weight near k = (0.53, 0, 0) and the conduction bottom has only 32% of its weight near k = (0.53, 0, 0). So the gap is neither direct nor indirect, and may be that of an impurity level within Y2O3's gap.", "The bowing has no value, since the end members' structures differ too much. Taken as they stand, the gaps would give 32.59 eV.", "That figure is of the gap near k = (0.53, 0, 0), which is 6.21 eV in Y2O3 and 1.42 in Sb2O3.", "In the form that it relaxes to, Sb2O3 has a gap of 1.29 eV.", "Sb2O3 keeps this space group, but differs much from Y2O3 in its atoms' places or its cell's shape, and the mixing energy and Vegard's law are taken from that form.", "By a learned potential, Sb2O3 would distort in this structure and gain 178 meV per atom. Its energy and volume leave that out, while the alloy's cell was free to distort, so the mixing energy may be too low, and the departure from Vegard's law may be the distortion's.", "Among measured and predicted phases the hull is of Y2O3 (Ia-3), Y3SbO7 (Cmcm) and Sb, and lies 30 meV per atom below those end members.", "The structure is the supercell's average, in Y2O3's symmetry, and the atoms lie up to 0.66 Å from its sites. A learned potential took the relaxation's first steps, and DFT finished it."]}, "run_times": {"this_property": ["The learned potential PET-MAD, first guess at the structure, which DFT may not use, 2 runs (40 atoms): 13 to 24 s each on 4 vCPUs (AMD EPYC).", "r²SCAN single point, 3 runs (40 atoms): from 15 s (3×3×3 k-mesh, spin-polarised) to 24 s (4×4×4 k-mesh) on 4 vCPUs, summing to 59 s.", "r²SCAN relaxation (40 atoms, 3×3×3 k-mesh, 5 steps): 20 s on 4 vCPUs (AMD EPYC 9R45).", "r²SCAN single point with band energies, 2 runs (40 atoms, 3×3×3 k-mesh): 10 s (bands at 12 k-points) and 25 s (bands at 26 k-points) on 4 vCPUs (AMD EPYC).", "r²SCAN single point, 2 runs (40 atoms): 8 s (4×4×4 k-mesh) and 11 s (3×3×3 k-mesh, spin-polarised) on 16 vCPUs (AMD EPYC).", "r²SCAN single point, 2 runs (40 atoms): 19 s (24 k-points) and 20 s (3×3×3 k-mesh, spin-polarised) on 4 vCPUs (AMD EPYC).", "r²SCAN relaxation, 4 runs: from 9 s (40 atoms, 3×3×3 k-mesh, 2 steps) to 2.2 min (120 atoms, 2×2×2 k-mesh, 6 steps) on 16 vCPUs (AMD EPYC), summing to 3.6 min.", "r²SCAN single point with band energies, 3 runs: from 12 s (40 atoms, 32 k-points, bands at 12 k-points) to 1.8 min (120 atoms, 1 k-point, bands at 14 k-points) on 16 vCPUs (AMD EPYC), summing to 2.4 min.", "r²SCAN single point with band energies, 2 runs (40 atoms, 3 k-points, bands at 3 k-points): 12 to 13 s each on 4 vCPUs (AMD EPYC).", "The learned potential PET-MAD, relaxations of the shaken end members, with the choice of their supercell (120 atoms): 5.0 min on 4 vCPUs (AMD EPYC).", "HSE06 single point with band energies, 2 runs (40 atoms, bands at 3 k-points): 36 s (2×2×2 k-mesh) and 1.8 min (3 k-points) on 16 vCPUs (AMD EPYC).", "HSE06 single point with band energies (40 atoms, 3×3×3 k-mesh, bands at 3 k-points): 62 s on 32 vCPUs (AMD EPYC).", "HSE06 single point with band energies (40 atoms, 3 k-points, bands at 3 k-points): 97 s on 16 vCPUs (AMD EPYC).", "icet and the learned potential PET-MAD, search for a special quasirandom structure, and its relaxation to start DFT from (120 atoms): 1.9 min on 4 vCPUs (AMD EPYC).", "r²SCAN+SOC single point with band energies, 2 runs (40 atoms, 3 k-points, bands at 3 k-points): 14 to 19 s each on 16 vCPUs (AMD EPYC).", "HSE06 single point with unfolded bands (120 atoms, 1 k-point, bands at 3 k-points): 56 min on 16 vCPUs (AMD EPYC).", "Together these used 19 vCPU-hours.", "Its runs, timed or not, include those on its pure end members."]}}